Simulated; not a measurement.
{"series": "Core levels after adsorption of the fluoromethanes on bare monoclinic ZrO₂(-111)", "what_changes": "the number of F", "about": "These values are gathered from the members' own records, and the series may have further members that aren't given here. A pair of members is compared in the methods that have both. The methods disagree on it if two put it in opposite orders, each by more than any stated margin, and it's otherwise too close to tell if one is within that margin. Signs are counted likewise. A percentage is null where the mean size is within the margin. Agreement between methods doesn't show that they're right.", "quantities": [{"quantity": "F 1s binding energy from the clean face's vacuum level, in eV", "methods_and_checks": ["Plane-wave PAW DFT in VASP 6.6.1, as the difference of total energies with and without a core hole, corrected on a surface for the hole's periodic images. Each functional takes the same structure, which r²SCAN+rVV10 in our DFT code relaxed, mostly from a learned potential's proposal. Each element's binding energies are tied to one measured line, so the functionals' agreement on their size shows little, and it's their changes between members that test them. The runs have a frozen core, and on our test molecules r²SCAN's 2p shifts of Al, Si, P and S were on average 6 to 7% larger than all-electron PySCF's, by up to 0.6 eV, and some metals' were off by as large a share or more. A small shift whose initial- and final-state parts nearly cancel can be off by a larger one. A member with unlike atoms of an element gives the sort that its note names. Unless the quantity names an element, that atom can be of another element from one member to the next, as the one that binds comes first. Outside metals each face has its own zero, its vacuum level, so a change of binding energy between faces includes that of their potentials, and spectra wouldn't show it as it stands. Members can differ in their site and coverage, and their own records have the known errors."], "members": [{"member": "CHF3", "note": "1s of F in CHF3, bonded to C, and to Zr of the surface; its sort is unchecked against measurements", "r²SCAN": 693.74, "HSE06": 693.75, "PBEsol": 693.64}, {"member": "CF4", "note": "1s of F in CF4, bonded to C, and to Zr of the surface; its sort is unchecked against measurements", "r²SCAN": 694.79, "HSE06": 694.82, "PBEsol": 694.62}], "agreement": {"margin": 0.1, "all methods": {"on_each_member's_sign": {"agree": 2, "disagree": 0}, "on_each_pair's_order": {"agree": 1, "disagree": 0}}, "HSE06 against r²SCAN": {"on_each_member's_sign": {"agree": 2, "disagree": 0}, "on_each_pair's_order": {"agree": 1, "disagree": 0}, "mean_difference": 0.02, "mean_absolute_difference_as_percent_of_the_mean_size": 0.0, "mean_absolute_difference_in_changes_between_members_as_percent_of_their_mean_size": 1.9}, "PBEsol against r²SCAN": {"on_each_member's_sign": {"agree": 2, "disagree": 0}, "on_each_pair's_order": {"agree": 1, "disagree": 0}, "mean_difference": -0.135, "mean_absolute_difference_as_percent_of_the_mean_size": 0.0, "mean_absolute_difference_in_changes_between_members_as_percent_of_their_mean_size": 6.7}}}, {"quantity": "shift of the named atom's line from the free molecule's, in eV", "methods_and_checks": ["Plane-wave PAW DFT in VASP 6.6.1, as the difference of total energies with and without a core hole, corrected on a surface for the hole's periodic images. Each functional takes the same structure, which r²SCAN+rVV10 in our DFT code relaxed, mostly from a learned potential's proposal. Each element's binding energies are tied to one measured line, so the functionals' agreement on their size shows little, and it's their changes between members that test them. The runs have a frozen core, and on our test molecules r²SCAN's 2p shifts of Al, Si, P and S were on average 6 to 7% larger than all-electron PySCF's, by up to 0.6 eV, and some metals' were off by as large a share or more. A small shift whose initial- and final-state parts nearly cancel can be off by a larger one. A member with unlike atoms of an element gives the sort that its note names. Unless the quantity names an element, that atom can be of another element from one member to the next, as the one that binds comes first. Outside metals each face has its own zero, its vacuum level, so a change of binding energy between faces includes that of their potentials, and spectra wouldn't show it as it stands. Members can differ in their site and coverage, and their own records have the known errors."], "members": [{"member": "CHF3", "note": "1s of F in CHF3, bonded to C, and to Zr of the surface; counted from free CHF3's F bonded to C; its sort is unchecked against measurements", "r²SCAN": -0.81, "HSE06": -0.81, "PBEsol": -0.91}, {"member": "CF4", "note": "1s of F in CF4, bonded to C, and to Zr of the surface; counted from free CF4's F bonded to C; its sort is unchecked against measurements", "r²SCAN": -0.61, "HSE06": -0.6, "PBEsol": -0.71}], "agreement": {"margin": 0.1, "all methods": {"on_each_member's_sign": {"agree": 2, "disagree": 0}, "on_each_pair's_order": {"agree": 1, "disagree": 0}}, "HSE06 against r²SCAN": {"on_each_member's_sign": {"agree": 2, "disagree": 0}, "on_each_pair's_order": {"agree": 1, "disagree": 0}, "mean_difference": 0.005, "mean_absolute_difference_as_percent_of_the_mean_size": 0.7, "mean_absolute_difference_in_changes_between_members_as_percent_of_their_mean_size": 5.0}, "PBEsol against r²SCAN": {"on_each_member's_sign": {"agree": 2, "disagree": 0}, "on_each_pair's_order": {"agree": 1, "disagree": 0}, "mean_difference": -0.1, "mean_absolute_difference_as_percent_of_the_mean_size": 14.1, "mean_absolute_difference_in_changes_between_members_as_percent_of_their_mean_size": 0.0}}}, {"quantity": "C 1s binding energy from the clean face's vacuum level, in eV", "methods_and_checks": ["Plane-wave PAW DFT in VASP 6.6.1, as the difference of total energies with and without a core hole, corrected on a surface for the hole's periodic images. Each functional takes the same structure, which r²SCAN+rVV10 in our DFT code relaxed, mostly from a learned potential's proposal. Each element's binding energies are tied to one measured line, so the functionals' agreement on their size shows little, and it's their changes between members that test them. The runs have a frozen core, and on our test molecules r²SCAN's 2p shifts of Al, Si, P and S were on average 6 to 7% larger than all-electron PySCF's, by up to 0.6 eV, and some metals' were off by as large a share or more. A small shift whose initial- and final-state parts nearly cancel can be off by a larger one. A member with unlike atoms of an element gives the sort that its note names. Unless the quantity names an element, that atom can be of another element from one member to the next, as the one that binds comes first. Outside metals each face has its own zero, its vacuum level, so a change of binding energy between faces includes that of their potentials, and spectra wouldn't show it as it stands. Members can differ in their site and coverage, and their own records have the known errors."], "members": [{"member": "CHF3", "note": "1s of C in CHF3, bonded to H and 3 F; its own record has a doubt; its sort is unchecked against measurements. Its energy was slow to settle, probably as electrons drifted into a level that the hole pulls down, so every functional's value may include some or all of that transfer.", "HSE06": 298.09, "PBEsol": 297.56}, {"member": "CF4", "note": "1s of C in CF4, bonded to 4 F; its own record has a doubt; its sort is unchecked against measurements. Its energy was slow to settle, probably as electrons drifted into a level that the hole pulls down, so every functional's value may include some or all of that transfer.", "HSE06": 301.57, "PBEsol": 300.83}]}, {"quantity": "shift from the substrate's own line, of a surface atom that the species has changed, in eV", "methods_and_checks": ["Plane-wave PAW DFT in VASP 6.6.1, as the difference of total energies with and without a core hole, corrected on a surface for the hole's periodic images. Each functional takes the same structure, which r²SCAN+rVV10 in our DFT code relaxed, mostly from a learned potential's proposal. Each element's binding energies are tied to one measured line, so the functionals' agreement on their size shows little, and it's their changes between members that test them. The runs have a frozen core, and on our test molecules r²SCAN's 2p shifts of Al, Si, P and S were on average 6 to 7% larger than all-electron PySCF's, by up to 0.6 eV, and some metals' were off by as large a share or more. A small shift whose initial- and final-state parts nearly cancel can be off by a larger one. A member with unlike atoms of an element gives the sort that its note names. Unless the quantity names an element, that atom can be of another element from one member to the next, as the one that binds comes first. Outside metals each face has its own zero, its vacuum level, so a change of binding energy between faces includes that of their potentials, and spectra wouldn't show it as it stands. Members can differ in their site and coverage, and their own records have the known errors."], "members": [{"member": "CHF3", "note": "3d5/2 of surface Zr bonded to 6 O, and to F of the species; its sort is unchecked against measurements", "r²SCAN": 0.21, "HSE06": 0.23, "PBEsol": 0.2}, {"member": "CF4", "note": "3d5/2 of surface Zr bonded to 6 O, and to F of the species; its sort is unchecked against measurements", "r²SCAN": 0.2, "HSE06": 0.22, "PBEsol": 0.19}], "agreement": {"margin": 0.1, "all methods": {"on_each_member's_sign": {"agree": 2, "disagree": 0}, "on_each_pair's_order": {"agree": 0, "disagree": 0, "too_close_to_tell": 1}}, "HSE06 against r²SCAN": {"on_each_member's_sign": {"agree": 2, "disagree": 0}, "on_each_pair's_order": {"agree": 0, "disagree": 0, "too_close_to_tell": 1}, "mean_difference": 0.02, "mean_absolute_difference_as_percent_of_the_mean_size": 9.8, "mean_absolute_difference_in_changes_between_members_as_percent_of_their_mean_size": null}, "PBEsol against r²SCAN": {"on_each_member's_sign": {"agree": 2, "disagree": 0}, "on_each_pair's_order": {"agree": 0, "disagree": 0, "too_close_to_tell": 1}, "mean_difference": -0.01, "mean_absolute_difference_as_percent_of_the_mean_size": 4.9, "mean_absolute_difference_in_changes_between_members_as_percent_of_their_mean_size": null}}}]}